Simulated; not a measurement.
{"formula": "Hg3TeSe2", "space_group": "Cc", "property": "surface energy and work function", "of": {"face": "(0 0 1)", "terminations": ["half a plane of Hg, with Hg at 0.13 Å, TeSe2 at 0.93 Å, 2 Hg at 3.60 Å and Hg at 3.75 Å beneath it as cut", "half a plane of Hg, with TeSe2 at 2.65 Å, Hg at 3.45 Å, 2 Hg at 3.60 Å and TeSe2 at 6.27 Å beneath it as cut"]}, "method": {"name": "r²SCAN+rVV10 on a slab", "program": "dft"}, "notes": ["The cut leaves half of one plane on each side, and a face that ends in a whole plane can have very different values.", "The slab's two sides differ, so its energy and stress are their means, and any pair of numbers is in the order of the terminations.", "The slab is bare and stoichiometric. A learned potential (PET-OMat) chose its cut and starting positions, from which r²SCAN+rVV10 relaxed it, with its middle held.", "The values leave out spin–orbit coupling."], "caution": "Some of these results are doubtful; see the notes after them.", "structure": {"cell": {"a": 7.675, "b": 13.309, "c": 7.677, "beta": 109.43}, "sites": [["Hg", "4a", 0, 0.0819, 0], ["Hg", "4a", 0.0135, 0.2422, 0.5057], ["Hg", "4a", 0.0156, 0.4063, 0.0232], ["Te", "4a", 0.3869, 0.0848, 0.1356], ["Se", "4a", 0.3833, 0.2556, 0.6355], ["Se", "4a", 0.3836, 0.4178, 0.1322]], "relaxed_in": "r²SCAN+rVV10", "starting_structure": "a calculated one from the Alexandria database", "slab": {"atoms": 24, "thickness_A": 14.5, "surface_cell": {"a": 7.67, "b": 7.68, "gamma": 60.0}}}, "values": {"mean_surface_energy_J_per_m2": null, "work_function_eV": null}, "ground_state": {"method": "r²SCAN+rVV10", "program": "dft", "energy_above_hull_meV_per_atom": 21, "magnetic_order": "none"}, "notes_on_the_results": {"notes": ["More than 3.5 Å below the face, neighbouring atoms move 1.4 Å against each other as the slab relaxes, so it may no longer be a piece of this crystal. So its figures are unreliable, and none is given as a value.", "The cut breaks 5.9 Hg–Se (2.68 Å) and 3.9 Hg–Te (2.80 to 2.81 Å) bonds per nm², for the two new faces together.", "The remaining notes are on the crystal's structure and ground state.", "The ground state's bands, in r²SCAN+rVV10, touch or overlap only slightly, and that functional can close a real gap."], "on_the_method": {"known_error": "None applies, since it gives no value."}}, "run_times": {"this_property": ["The learned potential PET-OMat, first guess at the structure, which DFT may not use (12 atoms): 8 s on 4 vCPUs (Intel Xeon).", "The learned potential PET-OMat, screening and relaxations of candidate slabs, 3 runs (at most 112 atoms): from 76 s (1 face) to 4.5 min (14 faces) on 16 vCPUs, summing to 7.4 min.", "r²SCAN+rVV10 relaxation in a fixed cell (24 atoms, 25 k-points, cell with vacuum, 9 steps): 1.7 min on 16 vCPUs (AMD EPYC).", "r²SCAN+rVV10 single point, 2 runs: 68 s (12 atoms, 640 k-points) and 1.8 min (24 atoms, 64 k-points, cell with vacuum) on 16 vCPUs (AMD EPYC).", "r²SCAN+rVV10 single point (12 atoms, 704 k-points): 7 s on one H100 GPU.", "r²SCAN+rVV10 relaxation in a fixed cell, 3 runs (24 atoms, 25 k-points, cell with vacuum): from 96 s (7 steps) to 3.5 min (13 steps) on 16 vCPUs (AMD EPYC), summing to 7.1 min.", "r²SCAN+rVV10 single point, 4 runs: from 41 s (12 atoms, 576 k-points) to 1.8 min (24 atoms, 64 k-points, cell with vacuum) on 16 vCPUs (AMD EPYC), summing to 5.5 min.", "r²SCAN+rVV10 single point with band energies, 2 runs (24 atoms, 64 k-points, bands at 20 k-points, cell with vacuum): 1.8 to 1.9 min each on 16 vCPUs (AMD EPYC).", "Together these used 7.6 vCPU-hours and 7 s of an H100.", "These runs were for 4 cuts of its faces together."]}}